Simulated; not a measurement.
{"formula": "AgAl5S8", "space_group": "F-43m", "property": "surface energy and band edges", "of": {"face": "(3 1 1)", "terminations": ["Al, with 2 S at 0.77 Å beneath it as cut", "S, with S at 0.21 Å, Al at 0.41 Å and 2 Al at 0.85 Å beneath it as cut"]}, "method": {"name": "r²SCAN on a slab, with HSE06 for the band edges that are marked so", "program": "dft", "known_error": "We haven't tested such a face's values against measurement."}, "notes": ["The cut isn't flat, but goes round some atoms.", "The cut breaks 9.4 Al–S (2.33 to 2.52 Å) and 3.5 Ag–S (2.40 Å) bonds per nm², for the two new faces together.", "The slab's two sides differ, so its energy and stress are their means, and any pair of numbers is in the order of the terminations.", "The slab is bare and stoichiometric. A learned potential (PET-OMat) chose its cut and starting positions, from which r²SCAN relaxed it, with its middle held. A reconstruction may have been missed.", "The remaining notes are on the crystal's structure and ground state.", "r²SCAN puts Cu's and Ag's filled d levels too high, so such a compound's gap is typically 0.6 to 1.1 eV too narrow, and can close."], "caution": "Some of these results are doubtful; see the notes after them.", "values": {"mean_surface_energy_J_per_m2": 0.49, "ionisation_energy_eV": null, "electron_affinity_eV": null, "mean_tensile_surface_stress_averaged_over_directions_N_per_m": 0.5, "outer_atoms_move_out_from_slab_middle_A": [{"Al": -0.5}, {"S": -0.14}]}, "structure": {"cell": {"a": 10.12}, "sites": [["Ag", "4a", 0, 0, 0], ["Al", "4c", 0.25, 0.25, 0.25], ["Al", "16e", 0.6318, 0.6318, 0.6318], ["S", "16e", 0.3832, 0.3832, 0.3832], ["S", "16e", 0.8632, 0.8632, 0.8632]], "relaxed_in": "r²SCAN", "starting_structure": "a calculated one from the Materials Project", "slab": {"atoms": 84, "thickness_A": 18.3, "surface_cell": {"a": 7.16, "b": 12.39, "gamma": 106.8}}}, "ground_state": {"method": "r²SCAN", "program": "dft", "energy_above_hull_meV_per_atom": 27, "magnetic_order": "none"}, "notes_on_the_results": {"notes": ["Once relaxed, the slab seems to have an electric field inside, which tilts its levels from one face to the other. So its levels are unreliable, and aren't given as values.", "Relaxing moves Al atoms by up to 1.6 Å, so the values are of a face that has rearranged, and may no longer end as it was cut."]}, "run_times": {"this_property": ["The learned potential PET-OMat, first guess at the structure, which DFT may not use (14 atoms): 9 s on 4 vCPUs (Intel Xeon).", "The learned potential PET-OMat, screening and relaxations of candidate slabs, 3 runs (at most 128 atoms): from 87 s (1 face) to 7.5 min (8 faces) on 16 vCPUs, summing to 13 min.", "r²SCAN single point, 12 runs: from 14 s (70 atoms, 6 k-points, cell with vacuum) to 4.6 min (84 atoms, 64 k-points, cell with vacuum) on 16 vCPUs, summing to 15 min.", "r²SCAN single point, 7 runs: from 16 s (14 atoms, 45 k-points) to 4.5 min (14 atoms, 880 k-points) on 4 vCPUs (Intel Xeon), summing to 9.7 min.", "r²SCAN single point, 4 runs: from 7 s (14 atoms, 42 k-points) to 40 s (56 atoms, 9 k-points, cell with vacuum) on 4 vCPUs, summing to 94 s.", "r²SCAN single point (84 atoms, 6 k-points, cell with vacuum): 33 s on 16 vCPUs (AMD EPYC).", "r²SCAN relaxation in a fixed cell, 2 runs (cell with vacuum): 40 s (56 atoms, 9 k-points, 7 steps) and 47 s (84 atoms, 6 k-points, 5 steps) on 16 vCPUs (AMD EPYC).", "r²SCAN relaxation in a fixed cell, 4 runs (cell with vacuum): from 22 s (42 atoms, 6 k-points, 6 steps) to 2.9 min (112 atoms, 6 k-points, 8 steps) on 16 vCPUs, summing to 5.3 min.", "r²SCAN single point with band energies, 3 runs (cell with vacuum): from 55 s (70 atoms, 6 k-points, bands at 14 k-points) to 3.1 min (84 atoms, 9 k-points, bands at 15 k-points) on 16 vCPUs, summing to 5.7 min.", "r²SCAN single point with band energies, 2 runs (14 atoms, bands at 1 k-point): 8 s (3×3×3 k-mesh) and 11 s (4×4×4 k-mesh) on 4 vCPUs (Intel Xeon).", "HSE06 single point with band energies (14 atoms, 4×4×4 k-mesh, bands at 1 k-point): 27 s on 16 vCPUs (AMD EPYC).", "HSE06 single point, 3 runs (cell with vacuum): from 40 s (56 atoms, 2 k-points) to 78 s (84 atoms, 2 k-points) on 16 vCPUs, summing to 2.6 min.", "Together these used 12 vCPU-hours.", "These runs were for 5 cuts of its faces together."]}}